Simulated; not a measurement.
{"formula": "Ni3Rh2Pt3", "space_group": "Immm", "property": "Bader charges", "method": {"name": "r²SCAN, with Bader's analysis of the density", "program": "our DFT code", "known_error": "In our tests on over 100 crystals, our DFT code's and VASP's mean charges of an element differed by 0.01 e in the median, and by about 0.3 e at most, in perchlorates, where our DFT code's match a calculation with all the electrons."}, "notes": ["A Bader charge is not an oxidation state: in a salt it's usually smaller, and in an alloy it also counts how the atoms share the space.", "Our own script averages the atoms' charges, and gives any maximum of the density on a bond between two like atoms of a non-metal or metalloid to those atoms.", "Electrons between the atoms, as in an electride, count as an atom's unless the density has a maximum there.", "The values leave out spin–orbit coupling.", "The remaining notes are on the crystal's structure and ground state.", "The magnetic orders were compared without spin–orbit coupling, which is strong on Rh, and can change which is lowest.", "r²SCAN can give a metal moments that are too large, or that the real one lacks, and can choose the wrong order."], "values": {"mean_charges_e": {"Ni": 0.4, "Rh": 0.03, "Pt": -0.42}, "mean_basin_volumes_Å3": {"Ni": 10.1, "Rh": 13.8, "Pt": 16.4}}, "structure": {"cell": {"a": 3.682, "b": 3.793, "c": 15.317}, "sites": [["Ni", "2a", 0, 0, 0], ["Ni", "4j", 0.5, 0, 0.3744], ["Rh", "4i", 0, 0, 0.2517], ["Pt", "2c", 0.5, 0.5, 0], ["Pt", "4j", 0.5, 0, 0.1234]], "relaxed_in": "r²SCAN", "starting_structure": "a calculated one from the Alexandria database"}, "ground_state": {"method": "r²SCAN", "program": "our DFT code", "energy_above_hull_meV_per_atom": 21, "magnetic_order": "ferromagnetic"}, "run_times": {"this_property": ["Our DFT code, r²SCAN single point with Bader charges (8 atoms, 784 k-points, spin-polarised): 43 s on 16 vCPUs (AMD EPYC)."]}}